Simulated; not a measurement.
{"series": "H that leaves one passivated site, to end in a back bond (at H124, a dangling bond on Si, backed by three Si) in a stack of HfO₂ on Si(001), by the charge", "what_changes": "the charge", "about": "These values are gathered from the members' own records, and the series may have further members that aren't given here. A pair of members is compared in the methods that have both. The methods disagree on it if two put it in opposite orders, each by more than any stated margin, and it's otherwise too close to tell if one is within that margin. Signs are counted likewise. A percentage is null where the mean size is within the margin. Agreement between methods doesn't show that they're right.", "quantities": [{"quantity": "the barrier from the start, in eV", "methods_and_checks": [{"for": ["−1"], "about": "Plane-wave PAW DFT, with waves that fade out about a cutoff of 510 eV and end at 561, the one k-point (¼, ¼, ¼) and 0.01 eV of Gaussian smearing. A learned potential proposed each route, and r²SCAN and HSE06 each relaxed its ends and its elastic band, unless a member's note says otherwise. The other hybrids are single points on HSE06's path, and the other functionals on r²SCAN's. Each member has its own lowest route, so the partner atoms can differ, as well as what the series changes. A route has a start and an end. Each is this route's own local minimum, with the reactants or the products side by side, and their lowest form can lie well under it. Against 10 measured activation energies of H₂'s reaction with dangling bonds and of the H's loss, with zero-point terms, HSE06 was 0.35 eV off on average (16% of their size). That missed our marks, but beat predicting no change between like cases. The others' mean misses were: HISS 0.36 eV (17%), r²SCAN 0.39 eV (18%). At the Si and Ge of a channel, its barriers counted from H₂ in the gas were on average 0.33 eV too low (21%), and its energies to free an H atom 0.48 eV too high (18%). Some of the measured barriers count from H₂ dissolved in the oxide, which could move that first error by 0.1 eV (6%) either way. Those are all in Si, SiGe, SiC or SiO₂, and no other material's, passivant's or step's energy was checked. For HfO₂ on Si(001), the HSE06 barrier for holes from Si into amorphous HfO₂, as a mean over its interfaces, is 0.20 eV (8%) under the median of 6 laboratories' measurements, which span 0.6 eV. For HfO₂ on Si(001), the HSE06 barrier for electrons from the valence edge of Si into amorphous HfO₂, as a mean over its interfaces, is 0.07 eV (2%) under one laboratory's measurement. "}, {"for": ["no added charge"], "about": "Plane-wave PAW DFT, with waves that fade out about a cutoff of 510 eV and end at 561, the one k-point (¼, ¼, ¼) and 0.01 eV of Gaussian smearing. A learned potential proposed each route, and r²SCAN and HSE06 each relaxed its ends and its elastic band, unless a member's note says otherwise. The other hybrids are single points on HSE06's path, and the other functionals on r²SCAN's. Each member has its own lowest route, so the partner atoms can differ, as well as what the series changes. A route has a start and an end. Each is this route's own local minimum, with the reactants or the products side by side, and their lowest form can lie well under it. Against 10 measured activation energies of H₂'s reaction with dangling bonds and of the H's loss, with zero-point terms, HSE06 was 0.35 eV off on average (16% of their size). That missed our marks, but beat predicting no change between like cases. The others' mean misses were: HISS 0.36 eV (17%), r²SCAN 0.39 eV (18%). At the Si and Ge of a channel, its barriers counted from H₂ in the gas were on average 0.33 eV too low (21%), and its energies to free an H atom 0.48 eV too high (18%). Some of the measured barriers count from H₂ dissolved in the oxide, which could move that first error by 0.1 eV (6%) either way. Those are all in Si, SiGe, SiC or SiO₂, and no other material's, passivant's or step's energy was checked."}], "members": [{"member": "−1", "note": "It breaks Si6–Si7. It forms Si7–H238. The hybrids' values are single points on r²SCAN's path. In HSE06, HISS and r²SCAN throughout the step a carrier stays in the stack's own bands, or on atoms further from the site, so the reacting atoms have another charge than the cell's, and the energies have no correction.", "HSE06": 1.5, "HISS": 1.64, "r²SCAN": 1.42}, {"member": "no added charge", "note": "It breaks Si6–Si14. It forms Si6–Hf169 and Si14–H238. In r²SCAN the end lies under 0.03 eV below the top, and so is hardly a minimum. In r²SCAN another route's end, with the products placed otherwise, lies 0.34 eV under this one's, so the barrier from there is that much higher.", "HSE06": 1.29, "HISS": 1.43, "r²SCAN": 1.24, "RPBE": 1.15}], "agreement": {"margin": 0.05, "all methods": {"on_each_member's_sign": {"agree": 2, "disagree": 0}, "on_each_pair's_order": {"agree": 1, "disagree": 0}}, "HISS against HSE06": {"on_each_member's_sign": {"agree": 2, "disagree": 0}, "on_each_pair's_order": {"agree": 1, "disagree": 0}, "mean_difference": 0.14, "mean_absolute_difference_as_percent_of_the_mean_size": 10.0, "mean_absolute_difference_in_changes_between_members_as_percent_of_their_mean_size": 0.0}, "r²SCAN against HSE06": {"on_each_member's_sign": {"agree": 2, "disagree": 0}, "on_each_pair's_order": {"agree": 1, "disagree": 0}, "mean_difference": -0.065, "mean_absolute_difference_as_percent_of_the_mean_size": 4.7, "mean_absolute_difference_in_changes_between_members_as_percent_of_their_mean_size": 14.3}}}, {"quantity": "the reverse barrier, in eV", "methods_and_checks": [{"for": ["−1"], "about": "Plane-wave PAW DFT, with waves that fade out about a cutoff of 510 eV and end at 561, the one k-point (¼, ¼, ¼) and 0.01 eV of Gaussian smearing. A learned potential proposed each route, and r²SCAN and HSE06 each relaxed its ends and its elastic band, unless a member's note says otherwise. The other hybrids are single points on HSE06's path, and the other functionals on r²SCAN's. Each member has its own lowest route, so the partner atoms can differ, as well as what the series changes. A route has a start and an end. Each is this route's own local minimum, with the reactants or the products side by side, and their lowest form can lie well under it. Against 10 measured activation energies of H₂'s reaction with dangling bonds and of the H's loss, with zero-point terms, HSE06 was 0.35 eV off on average (16% of their size). That missed our marks, but beat predicting no change between like cases. The others' mean misses were: HISS 0.36 eV (17%), r²SCAN 0.39 eV (18%). At the Si and Ge of a channel, its barriers counted from H₂ in the gas were on average 0.33 eV too low (21%), and its energies to free an H atom 0.48 eV too high (18%). Some of the measured barriers count from H₂ dissolved in the oxide, which could move that first error by 0.1 eV (6%) either way. Those are all in Si, SiGe, SiC or SiO₂, and no other material's, passivant's or step's energy was checked. For HfO₂ on Si(001), the HSE06 barrier for holes from Si into amorphous HfO₂, as a mean over its interfaces, is 0.20 eV (8%) under the median of 6 laboratories' measurements, which span 0.6 eV. For HfO₂ on Si(001), the HSE06 barrier for electrons from the valence edge of Si into amorphous HfO₂, as a mean over its interfaces, is 0.07 eV (2%) under one laboratory's measurement. "}, {"for": ["no added charge"], "about": "Plane-wave PAW DFT, with waves that fade out about a cutoff of 510 eV and end at 561, the one k-point (¼, ¼, ¼) and 0.01 eV of Gaussian smearing. A learned potential proposed each route, and r²SCAN and HSE06 each relaxed its ends and its elastic band, unless a member's note says otherwise. The other hybrids are single points on HSE06's path, and the other functionals on r²SCAN's. Each member has its own lowest route, so the partner atoms can differ, as well as what the series changes. A route has a start and an end. Each is this route's own local minimum, with the reactants or the products side by side, and their lowest form can lie well under it. Against 10 measured activation energies of H₂'s reaction with dangling bonds and of the H's loss, with zero-point terms, HSE06 was 0.35 eV off on average (16% of their size). That missed our marks, but beat predicting no change between like cases. The others' mean misses were: HISS 0.36 eV (17%), r²SCAN 0.39 eV (18%). At the Si and Ge of a channel, its barriers counted from H₂ in the gas were on average 0.33 eV too low (21%), and its energies to free an H atom 0.48 eV too high (18%). Some of the measured barriers count from H₂ dissolved in the oxide, which could move that first error by 0.1 eV (6%) either way. Those are all in Si, SiGe, SiC or SiO₂, and no other material's, passivant's or step's energy was checked."}], "members": [{"member": "−1", "note": "It breaks Si6–Si7. It forms Si7–H238. The hybrids' values are single points on r²SCAN's path. In HSE06, HISS and r²SCAN throughout the step a carrier stays in the stack's own bands, or on atoms further from the site, so the reacting atoms have another charge than the cell's, and the energies have no correction.", "HSE06": 0.58, "HISS": 0.67, "r²SCAN": 0.55}, {"member": "no added charge", "note": "It breaks Si6–Si14. It forms Si6–Hf169 and Si14–H238. In r²SCAN the end lies under 0.03 eV below the top, and so is hardly a minimum. In r²SCAN another route's end, with the products placed otherwise, lies 0.34 eV under this one's, so the barrier from there is that much higher.", "HSE06": 0.04, "HISS": 0.09, "r²SCAN": 0.03, "RPBE": 0.0}], "agreement": {"margin": 0.05, "all methods": {"on_each_member's_sign": {"agree": 1, "disagree": 0, "too_close_to_tell": 1}, "on_each_pair's_order": {"agree": 1, "disagree": 0}}, "HISS against HSE06": {"on_each_member's_sign": {"agree": 1, "disagree": 0, "too_close_to_tell": 1}, "on_each_pair's_order": {"agree": 1, "disagree": 0}, "mean_difference": 0.07, "mean_absolute_difference_as_percent_of_the_mean_size": 22.6, "mean_absolute_difference_in_changes_between_members_as_percent_of_their_mean_size": 7.4}, "r²SCAN against HSE06": {"on_each_member's_sign": {"agree": 1, "disagree": 0, "too_close_to_tell": 1}, "on_each_pair's_order": {"agree": 1, "disagree": 0}, "mean_difference": -0.02, "mean_absolute_difference_as_percent_of_the_mean_size": 6.5, "mean_absolute_difference_in_changes_between_members_as_percent_of_their_mean_size": 3.7}}}, {"quantity": "the reaction energy, in eV", "methods_and_checks": [{"for": ["−1"], "about": "Plane-wave PAW DFT, with waves that fade out about a cutoff of 510 eV and end at 561, the one k-point (¼, ¼, ¼) and 0.01 eV of Gaussian smearing. A learned potential proposed each route, and r²SCAN and HSE06 each relaxed its ends and its elastic band, unless a member's note says otherwise. The other hybrids are single points on HSE06's path, and the other functionals on r²SCAN's. Each member has its own lowest route, so the partner atoms can differ, as well as what the series changes. A route has a start and an end. Each is this route's own local minimum, with the reactants or the products side by side, and their lowest form can lie well under it. Against 10 measured activation energies of H₂'s reaction with dangling bonds and of the H's loss, with zero-point terms, HSE06 was 0.35 eV off on average (16% of their size). That missed our marks, but beat predicting no change between like cases. The others' mean misses were: HISS 0.36 eV (17%), r²SCAN 0.39 eV (18%). At the Si and Ge of a channel, its barriers counted from H₂ in the gas were on average 0.33 eV too low (21%), and its energies to free an H atom 0.48 eV too high (18%). Some of the measured barriers count from H₂ dissolved in the oxide, which could move that first error by 0.1 eV (6%) either way. Those are all in Si, SiGe, SiC or SiO₂, and no other material's, passivant's or step's energy was checked. For HfO₂ on Si(001), the HSE06 barrier for holes from Si into amorphous HfO₂, as a mean over its interfaces, is 0.20 eV (8%) under the median of 6 laboratories' measurements, which span 0.6 eV. For HfO₂ on Si(001), the HSE06 barrier for electrons from the valence edge of Si into amorphous HfO₂, as a mean over its interfaces, is 0.07 eV (2%) under one laboratory's measurement. "}, {"for": ["no added charge"], "about": "Plane-wave PAW DFT, with waves that fade out about a cutoff of 510 eV and end at 561, the one k-point (¼, ¼, ¼) and 0.01 eV of Gaussian smearing. A learned potential proposed each route, and r²SCAN and HSE06 each relaxed its ends and its elastic band, unless a member's note says otherwise. The other hybrids are single points on HSE06's path, and the other functionals on r²SCAN's. Each member has its own lowest route, so the partner atoms can differ, as well as what the series changes. A route has a start and an end. Each is this route's own local minimum, with the reactants or the products side by side, and their lowest form can lie well under it. Against 10 measured activation energies of H₂'s reaction with dangling bonds and of the H's loss, with zero-point terms, HSE06 was 0.35 eV off on average (16% of their size). That missed our marks, but beat predicting no change between like cases. The others' mean misses were: HISS 0.36 eV (17%), r²SCAN 0.39 eV (18%). At the Si and Ge of a channel, its barriers counted from H₂ in the gas were on average 0.33 eV too low (21%), and its energies to free an H atom 0.48 eV too high (18%). Some of the measured barriers count from H₂ dissolved in the oxide, which could move that first error by 0.1 eV (6%) either way. Those are all in Si, SiGe, SiC or SiO₂, and no other material's, passivant's or step's energy was checked."}], "members": [{"member": "−1", "note": "It breaks Si6–Si7. It forms Si7–H238. The hybrids' values are single points on r²SCAN's path. In HSE06, HISS and r²SCAN throughout the step a carrier stays in the stack's own bands, or on atoms further from the site, so the reacting atoms have another charge than the cell's, and the energies have no correction.", "HSE06": 0.92, "HISS": 0.98, "r²SCAN": 0.87}, {"member": "no added charge", "note": "It breaks Si6–Si14. It forms Si6–Hf169 and Si14–H238. In r²SCAN the end lies under 0.03 eV below the top, and so is hardly a minimum. In r²SCAN another route's end, with the products placed otherwise, lies 0.34 eV under this one's, so the barrier from there is that much higher.", "HSE06": 1.25, "HISS": 1.33, "r²SCAN": 1.21, "RPBE": 1.15}], "agreement": {"margin": 0.05, "all methods": {"on_each_member's_sign": {"agree": 2, "disagree": 0}, "on_each_pair's_order": {"agree": 1, "disagree": 0}}, "HISS against HSE06": {"on_each_member's_sign": {"agree": 2, "disagree": 0}, "on_each_pair's_order": {"agree": 1, "disagree": 0}, "mean_difference": 0.07, "mean_absolute_difference_as_percent_of_the_mean_size": 6.5, "mean_absolute_difference_in_changes_between_members_as_percent_of_their_mean_size": 6.1}, "r²SCAN against HSE06": {"on_each_member's_sign": {"agree": 2, "disagree": 0}, "on_each_pair's_order": {"agree": 1, "disagree": 0}, "mean_difference": -0.045, "mean_absolute_difference_as_percent_of_the_mean_size": 4.1, "mean_absolute_difference_in_changes_between_members_as_percent_of_their_mean_size": 3.0}}}]}